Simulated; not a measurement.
{"formula": "Ca2LaCu4Ga2", "space_group": "C2/m", "property": "electric field gradients and quadrupole couplings", "method": {"name": "r²SCAN", "program": "dft", "known_error": "In our tests on 74 crystals, 83 quadrupole couplings of various elements lay typically 10% from the measured ones, and within 25% four times in five, though small ones can be far off."}, "notes": ["The gradients are for atoms at rest. Vzz is the tensor's principal value of largest size. A coupling is the size of eQVzz/h, for the isotope's tabulated quadrupole moment Q (Stone, IAEA, INDC(NDS)-0833, 2021). A site's number counts its element's sites in the structure's order."], "caution": "Some of these results are doubtful; see the notes after them.", "structure": {"cell": {"a": 10.437, "b": 4.246, "c": 8.318, "beta": 101.56}, "sites": [["Ca", "4i", 0.3744, 0, 0.6134], ["La", "2a", 0, 0, 0], ["Cu", "4i", 0.0825, 0, 0.637], ["Cu", "4i", 0.2614, 0, 0.9141], ["Ga", "4i", 0.3243, 0, 0.2211]], "relaxed_in": "r²SCAN", "starting_structure": "a calculated one from the Open Quantum Materials Database"}, "values": {"sites": {"Ca": {"Vzz_1e21_V_per_m2": -1.18, "asymmetry": 0.96, "isotope": "43Ca", "quadrupole_coupling_size_MHz": 1.16, "highest_NQR_line_MHz": 0.224}, "La": {"Vzz_1e21_V_per_m2": -10.9, "asymmetry": 0.6, "isotope": "139La", "quadrupole_coupling_size_MHz": 54.2, "highest_NQR_line_MHz": 11.2}, "Cu1": {"Vzz_1e21_V_per_m2": 6.52, "asymmetry": 0.43, "Vzz_axis": "at 88° to its shortest bond (to Ga)", "isotope": "63Cu", "quadrupole_coupling_size_MHz": 34.7, "highest_NQR_line_MHz": 17.9}, "Cu2": {"Vzz_1e21_V_per_m2": 6.34, "asymmetry": 0.22, "Vzz_axis": "at 82° to its shortest bond (to Ga)", "isotope": "63Cu", "quadrupole_coupling_size_MHz": 33.7, "highest_NQR_line_MHz": 17.0}, "Ga": {"Vzz_1e21_V_per_m2": 3.77, "asymmetry": 0.43, "isotope": "69Ga", "quadrupole_coupling_size_MHz": 15.6, "highest_NQR_line_MHz": 8.02}}}, "ground_state": {"method": "r²SCAN", "program": "dft", "energy_above_hull_meV_per_atom": 29, "magnetic_order": "none"}, "notes_on_the_results": {"notes": ["By Löwdin's projections, Cu1's d orbitals hold 9.74 electrons, and dxy + dx²−y² − (dxz + dyz)/2 − dz² is −0.02, with z along the axis of Vzz; Cu2's d orbitals hold 9.71 electrons, and dxy + dx²−y² − (dxz + dyz)/2 − dz² is −0.02, with z along the axis of Vzz. These counts move charge from anions to cations, so they compare only between sites with like neighbours, and to about 0.03 electron. A positive imbalance makes Vzz more positive, but uneven p orbitals, which aren't counted, often outweigh it.", "At Ca, La and Ga, a coarser mesh of k-points may change the gradient by up to a quarter, or by 0.04 × 10²¹ V/m² where it is small.", "Where the asymmetry is near 1, Vzz's sign and axis say little."]}, "run_times": {"this_property": ["r²SCAN single point with electric field gradients, 2 runs (9 atoms): 27 s (1,176 k-points) and 51 s (2,430 k-points) on 16 vCPUs (AMD EPYC).", "r²SCAN single point (9 atoms, 480 k-points): 16 s on 16 vCPUs (AMD EPYC).", "Together these used 25 vCPU-minutes."]}}